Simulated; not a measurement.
{"formula": "Hf4AlAs", "space_group": "I422", "property": "plasma frequency and Fermi velocity", "method": {"name": "r²SCAN", "program": "The DFT code and BoltzTraP2 26.3.1", "known_error": "In our tests on 28 metals, its plasma frequencies missed the measured ones by 13% in the median and were mostly too high, most of all in the magnets Fe and FeSn, at 1.7 and 2.6 times the measured."}, "notes": ["BoltzTraP2 interpolated the bands from 1183 irreducible k-points. The sums over the Fermi surface are at 300 K, without spin–orbit coupling. The plasma frequency is Drude's, unscreened. All electrons are taken to have one mean free path λ, which isn't calculated. Correlations that make electrons heavier are left out."], "values": {"plasma_frequency_eV": 2.88, "rms_fermi_velocity_1e5_m_per_s": 4.38, "resistivity_times_mean_free_path_1e-16_ohm_m2": 27.1, "lowest_plasma_frequency_eV": 2.54, "highest_plasma_frequency_eV": 3.47, "resistivity_times_mean_free_path_along_best_axis_1e-16_ohm_m2": 18.5, "resistivity_times_mean_free_path_along_worst_axis_1e-16_ohm_m2": 35.3}, "structure": {"cell": {"a": 6.658, "c": 5.25}, "sites": [["Hf", "8j", 0.1537, 0.6537, 0.25], ["Al", "2a", 0, 0, 0], ["As", "2b", 0, 0, 0.5]], "relaxed_in": "r²SCAN", "starting_structure": "a calculated one, made by putting other elements into a structure from the Materials Project or the Crystallography Open Database and relaxing it with the learned potential PET-OMat"}, "ground_state": {"method": "r²SCAN", "program": "dft", "energy_above_hull_meV_per_atom": 0, "magnetic_order": "none"}, "notes_on_the_results": {"notes": ["The plasma frequency is 2.54 eV in the ab plane and 3.47 along c, with a root mean square of 2.88. On their own k-mesh, these sums have 0.32 states per eV and atom at the Fermi level.", "The resistivity times λ is 35.3 × 10⁻¹⁶ Ω m² in the ab plane and 18.5 along c, with a harmonic mean of 27.1."]}, "run_times": {"this_property": ["r²SCAN single point with band energies, 2 runs (6 atoms, 360 k-points): 22 s (bands at 75 k-points) and 34 s (bands at 196 k-points) on 4 vCPUs (AMD EPYC).", "r²SCAN single point with band energies, 5 runs (6 atoms, 360 k-points): from 13 s (bands at 320 k-points) to 30 s (bands at 1,183 k-points) on 16 vCPUs (AMD EPYC), summing to 89 s.", "BoltzTraP2, band interpolation and Boltzmann transport, 4 runs (6 atoms, 5 bands): from 3 s (196 irreducible k-points) to 13 s (1,183 irreducible k-points) on 4 vCPUs, summing to 25 s.", "Together these used 29 vCPU-minutes."]}}